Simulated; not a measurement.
{"formula": "Tl3Zn2SnF9", "space_group": "P-3m1", "property": "relaxed structure and formation energy", "method": {"name": "r²SCAN", "program": "our DFT code", "known_error": "On oxides and halides in our tests, it missed measured formation enthalpies by 0.07 eV per atom and volumes by 1% on average. Its competing phases and elements may have used any of our builds. Put on one zero, their energies agreed within 0.13 meV per atom in nine of ten, but about one magnetic run in fifty ended in another state."}, "notes": ["A learned potential took the relaxation's first steps, and DFT finished it. No distortion of lower symmetry was looked for, except any that an order of spins or orbitals brings, so the crystal may be unstable against one.", "The values with spin–orbit coupling rest on a further run, with no atom moved. All the others leave it out. In our tests on six compounds, our DFT code and VASP differed by 0.01 eV per atom on average in the coupling's effect on the formation energy.", "The hull is built from a list of measured and predicted phases of these elements, in the same method. Most of those were relaxed by a learned potential and then loosely by DFT, which in a few left the potential's cell as it was.", "Without spin–orbit coupling, which lowers free atoms of Tl, Pb, Bi and Po, the cohesive energy is too high.", "A label such as Tl1 counts that element's sites, in the structure's order.", "The formation energy is relative to hcp Tl, hcp Zn, grey Sn and F₂ molecules.", "Our list of phases has no other structure of this formula, so none was compared.", "Without spin–orbit coupling, the gap in r²SCAN of a halide of Tl or Pb is typically about 10% too narrow.", "With spin–orbit coupling a gap in r²SCAN is usually too narrow, so it needn't be nearer the real one than the gap without."], "values": {"formation_energy_eV_per_atom": -2.263, "energy_above_hull_meV_per_atom": 49, "cohesive_energy_eV_per_atom": 3.62, "band_gap_eV": 3.06, "gap_is_direct": true, "least_direct_gap_eV": 3.06, "density_g_per_cm3": 7.21, "volume_Å3_per_atom": 15.86, "magnetic_order": "none", "formation_energy_with_spin_orbit_eV_per_atom": -2.22, "band_gap_with_spin_orbit_eV": 2.83, "least_direct_gap_with_spin_orbit_eV": 2.83, "dimensions_of_bonding": 3, "is_polar": false, "nearest_neighbours_Å": {"Zn–F": 2.01, "Sn–F": 2.36, "Tl–F": 2.9}, "neighbours": {"Tl1": "12 F (6 at 2.95 and 6 at 3.00 Å) [TlF₁₂ cuboctahedron]", "Tl2": "12 F (3 at 2.90, 6 at 3.00 and 3 at 3.42 Å)", "Zn": "6 F (3 at 2.01 and 3 at 2.09 Å) [ZnF₆ octahedron]", "Sn": "6 F at 2.36 Å [SnF₆ octahedron, angles 84 to 96°]", "F1": "2 Zn at 2.09 Å (180° apart) and 4 Tl (2 at 2.90 and 2 at 3.00 Å)", "F2": "1 Zn at 2.01 Å, 1 Sn at 2.36 Å (Zn–F–Sn 176°) and 4 Tl (1 at 2.95, 2 at 3.00 and 1 at 3.42 Å)"}, "shortest_distances_of_other_pairs_Å": {"Tl–Zn": 3.5, "Tl–Sn": 3.77}, "lowest_mixture_of_other_formulas": [{"formula": "TlZnF3", "space_group": "Pm-3m", "share_of_atoms": 0.667, "formation_energy_eV_per_atom": -2.348, "structure_is_from": "the Materials Project"}, {"formula": "TlSnF3", "space_group": "Cc", "share_of_atoms": 0.333, "formation_energy_eV_per_atom": -2.239, "structure_is_from": "the Materials Project"}], "energy_above_that_mixture_meV_per_atom": 49}, "structure": {"cell": {"a": 5.993, "c": 7.65}, "sites": [["Tl", "1a", 0, 0, 0], ["Tl", "2d", "1/3", "2/3", 0.3049], ["Zn", "2d", "1/3", "2/3", 0.8474], ["Sn", "1b", 0, 0, 0.5], ["F", "3e", 0.5, 0, 0], ["F", "6i", 0.1751, 0.8249, 0.6964]], "relaxed_in": "r²SCAN", "before_relaxation": {"source": "a calculated one from the Alexandria database", "space_group": "P-3m1", "cell": {"a": 6.121, "c": 7.743}, "sites": [["Tl", "1a", 0, 0, 0], ["Tl", "2d", "1/3", "2/3", 0.3042], ["Zn", "2d", "1/3", "2/3", 0.8449], ["Sn", "1b", 0, 0, 0.5], ["F", "3e", 0.5, 0, 0], ["F", "6i", 0.175, 0.825, 0.6934]]}}, "notes_on_the_results": {"notes": ["Through its 12 F, Tl1 shares faces with 6 Tl, 6 Zn and 2 Sn, and corners with 12 Tl. Through its 12 F, Tl2 shares faces with 6 Tl, 5 Zn and 3 Sn, and corners with 12 Tl. Through its 6 F, Zn shares faces with 8 Tl, and corners with 3 Zn (Zn–F–Zn 180°) and 3 Sn. Through its 6 F, Sn shares faces with 8 Tl, and corners with 6 Zn.", "No moments survive from a start with parallel spins.", "The band gap is direct, at a point near k = (0.31, 0.31, 0.5). Here k is in the reciprocal axes of the conventional cell."]}, "run_times": {"relaxation_and_ground_state": ["The learned potential PET-MAD, first guess at the structure, which DFT may not use (15 atoms): 13 s on 4 vCPUs (AMD EPYC).", "Our DFT code, r²SCAN single point, 2 runs (15 atoms, 36 k-points): 8 s and 18 s (spin-polarised) on 4 vCPUs (Intel Xeon).", "Our DFT code, r²SCAN relaxation (15 atoms, 36 k-points, 6 steps): 16 s on 4 vCPUs (Intel Xeon).", "Our DFT code, r²SCAN relaxation (15 atoms, 240 k-points, 2 steps): 13 s on 16 vCPUs (Intel Xeon).", "Our DFT code, r²SCAN single point with band energies, 3 runs (15 atoms, 36 k-points): from 7 s (bands at 4 k-points) to 21 s (bands at 39 k-points) on 4 vCPUs (Intel Xeon), summing to 41 s.", "Our DFT code, r²SCAN+SOC single point with band energies, 2 runs (15 atoms, 36 k-points): 14 s (with a search for the band edges over many further k-points) and 21 s (bands at 10 k-points) on 16 vCPUs (Intel Xeon).", "Together these used 19 vCPU-minutes."]}}